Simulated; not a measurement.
{"formula": "Nb3Al", "space_group": "Pm-3n", "property": "dilute substitutional solute", "of": {"solute": "Cu"}, "method": {"name": "r²SCAN supercell, relaxed in a fixed cell and corrected for its strain", "program": "dft", "known_error": "In pure non-magnetic metals, plain r²SCAN missed 22 measured heats of solution by 0.13 eV on average and up to 0.5, 32 changes of volume by 0.6 Å³ and up to 3.8, with transition metals' the worst, and 18 bindings with a vacancy by 0.07 eV and up to 0.2, and all three heats at saturation were 0.3 to 0.7 eV too high; no compound was checked."}, "notes": ["One atom of Cu took the place of one of Al or Nb in a supercell of 64 atoms that repeats every 10.4 Å, and the atoms were relaxed in the fixed cell. Each of two unlike sites was calculated."], "values": {"replaces": "Al", "heat_of_solution_from_its_element_eV": 0.11, "chemical_potential_of_the_replaced_atom_for_that_heat_from_its_element_eV": -1.05, "heat_of_solution_at_saturation_eV": 0.17, "change_of_volume_Å3_per_solute_atom": -3.0, "strongest_binding_with_a_neighbouring_vacancy_that_is_not_rare_at_that_chemical_potential_eV": null}, "structure": {"cell": {"a": 5.184}, "sites": [["Nb", "6c", 0.25, 0, 0.5], ["Al", "2a", 0, 0, 0]], "relaxed_in": "r²SCAN", "starting_structure": "a calculated one from the Materials Project"}, "ground_state": {"method": "r²SCAN", "program": "dft", "energy_above_hull_meV_per_atom": 37, "magnetic_order": "none"}, "notes_on_the_results": {"notes": ["With a lone vacancy of Al, a check fails. The crystal itself has a lower form, into which the defect lets it relax. With the atom put back, the supercell of 64 atoms relaxes to 4 meV per atom under the crystal, or 0.23 eV in all. There Nb has moved furthest, by 0.06 Å, and to within 0.1 Å the space group is R-3. In a metal, so small a gain may come from the sampling of k-points. So any figure below for the binding energy is only as calculated, and doesn't count as a value.", "Its heat of solution on Al is 0.11 eV, counted from fcc Cu (space group Fm-3m). By these energies the host lies above a mixture of other phases, and so can't grow in equilibrium. The conditions that those would set stand in for its growth, with a chemical potential, counted from the element at 0 K, of −1.05 eV for Al. The heat would be 0.28 eV on Nb. At saturation the heat on Al is 0.17 eV, with chemical potentials, counted from the elements at 0 K, of −0.06 eV for Cu and −1.05 eV for Al, in equilibrium with elemental Nb, solid Nb₂Al from the Materials Project and solid NbCuAl from our own calculations. That heat depends on how stable solid NbCuAl really is, for which only a predicted structure was used. The higher the heat at saturation, the less dissolves. The host lies 37 meV per atom above its competing phases of other formulas, and is taken as level with them for the chemical potentials, which is a convention: setting them by the host and some of those phases could move a heat by many times that much.", "With the Cu on Al, relaxing moves the nearest atoms: 12 Nb by 0.01 Å inwards. The Cu stays on the site, and as nearest neighbours has 12 Nb at 2.89 Å. By the cell's stress and the host's bulk modulus, each atom of Cu would shrink the crystal by 3.0 Å³, or 17% of a mean atom's volume. The Cu has next to no moment.", "On Nb the Cu would change the volume by −4.8 Å³, and has 10 Nb at 2.65 to 3.17 Å and 4 Al at 2.88 Å.", "Its binding energy with a vacancy of Nb at 2.90 Å is −0.10 eV, so they repel. There the Cu, which is on Al, moves 0.06 Å away from the empty site. With other neighbours it is 0.05 eV for Al at 4.49 Å. Each is counted from the solute and the vacancy in cells of their own, with every cell corrected for its strain. A lone vacancy takes 2.17 eV on Nb and 2.92 eV on Al, in the growth for which the heat of solution is given. A kind that takes over 0.3 eV more than the cheapest is rare, and its binding doesn't count. Each cell is also set against the host as that relaxes once the cell's defects are undone. Against the undistorted host, the binding of −0.10 eV would be 0.08 eV.", "No site between the atoms was calculated. Each cell was relaxed again after the Cu, or a lone vacancy's neighbour, had been pushed 0.3 Å off its place, so that no symmetry could hold it. That lowered the cell's energy by 0.26 eV for the lone vacancy of Al, and the results above are for that form. A lower form may still have been missed. Zero-point motion and the entropy of vibrations are left out."]}, "run_times": {"this_property": ["Choice of a supercell: 3 s on 16 vCPUs (AMD EPYC).", "r²SCAN single point (8 atoms, 1,024 k-points): 6 s on 4 vCPUs (AMD EPYC).", "r²SCAN single point, 2 runs (8 atoms, 1,024 k-points): 8 s each on 4 vCPUs (AMD EPYC).", "r²SCAN single point, 18 runs: from 28 s (63 atoms, 3×3×3 k-mesh, spin-polarised) to 3.6 min (64 atoms, 128 k-points) on 16 vCPUs, summing to 28 min.", "r²SCAN relaxation in a fixed cell, 19 runs (3×3×3 k-mesh): from 16 s (64 atoms, 4 steps) to 5.7 min (63 atoms, 10 steps) on 16 vCPUs, summing to 27 min.", "Together these used 15 vCPU-hours.", "Its runs, timed or not, include those on the perfect crystal, but not any shared ones behind its elements' energies and its competing phases."]}}